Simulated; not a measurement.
{"formula": "Ca3HfZr2N6", "space_group": "C2/m", "property": "point defect", "of": {"defect": "Zr on Hf's site"}, "method": {"name": "r²SCAN supercell at one k-point, searched from several starting structures in PBEsol, relaxed in VASP, given its energies by single points in our DFT code, corrected for its size, and set against HSE06's band edges", "program": "VASP 6.6.1 for the supercells' structures, with our DFT code for their energies, our DFT code for the band edges and the permittivity, and pydefect 0.10.1 for the correction", "known_error": "This sort of defect wasn't checked systematically, but donors' levels deeper than 0.1 eV were 0.4 eV from measured ones on average, and anion vacancies' 0.6 eV; formation energies were 0.5 eV off for Schottky and Frenkel pairs, nearly all in halides, and a like calculation of neutral oxygen vacancies was 0.8 eV off. All those tests but the oxygen vacancies' had VASP's energies for the supercells, and not our DFT code's. The cells weren't relaxed again in our DFT code, which would usually change the energies only slightly."}, "notes": ["Charges from +2 to −2 were calculated, in a supercell of 72 atoms whose images lie 9.9 Å apart. There, at one mean-value k-point, away from Γ, VASP relaxed 16 defect structures with PBEsol, and then, with r²SCAN, the best at each charge that the defect held. A relaxation stops, often at its first step in the second functional, once it is predicted to gain under 4 meV more in the first or 8 meV in the second, and that gain is counted. One that runs out of steps may have up to 50 meV left. The size correction (after Kumagai and Oba) uses a static permittivity of 29 to 93 by axis.", "Where Zr has a partly filled d or f shell, its levels are less sure, since r²SCAN misplaces such a shell.", "An electron that might trap itself beside it wasn't sought. Only the nearest neighbours are listed, so longer bonds may be left out."], "values": {"host_band_gap_eV": 1.41, "stable_charges": [0], "transition_levels": [], "formation_energy_with_fermi_level_at_valence_band_top_eV": {"0": -0.01}, "formation_energy_with_fermi_level_in_mid_gap_eV": -0.01, "growth_for_these_energies": {"favours_the_defect": "most", "chemical_potentials_from_elements_at_0_K_eV": {"Zr": -0.74, "Hf": -0.95}, "in_equilibrium_with": ["solid CaHfN₂ from the Materials Project", "solid CaZrN₂ from the Materials Project"]}}, "structure": {"cell": {"a": 14.691, "b": 3.3, "c": 6.767, "beta": 105.31}, "sites": [["Ca", "2a", 0, 0, 0], ["Ca", "4i", 0.3335, 0, 0.6664], ["Hf", "2c", 0, 0, 0.5], ["Zr", "4i", 0.3337, 0, 0.1672], ["N", "4i", 0.1578, 0, 0.6016], ["N", "4i", 0.1744, 0, 0.0638], ["N", "4i", 0.4927, 0, 0.2718]], "relaxed_in": "r²SCAN", "starting_structure": "a calculated one from the Alexandria database"}, "ground_state": {"method": "r²SCAN", "program": "our DFT code", "energy_above_hull_meV_per_atom": 1, "magnetic_order": "none"}, "notes_on_the_results": {"notes": ["Aligned by the mean electrostatic potential, HSE06's valence-band top lies 0.45 eV below r²SCAN's, and its conduction-band bottom 0.12 eV above r²SCAN's, whose gap is 0.85 eV with the supercell's settings. These values leave out spin–orbit coupling, which narrows the ground state's gap by 0.02 eV. Unless it is said below, a deep level stays put while those edges move, so its depth changes by that edge's shift.", "The formation energies and levels are from single points in our DFT code with r²SCAN, at the same k-point, on the structures that VASP relaxed: the perfect cell's and the defect's at a charge of 0. The elements' energies are our DFT code's too, as the chemical potentials are. The structures, the spins and the orbitals that decide which states count are VASP's. So are r²SCAN's own gap and band edges above. Any other structure's energy is VASP's, plus the two codes' difference at the nearest of those charges.", "The defect is neutral at every Fermi level, with no level in the gap.", "At a charge of 0, it has 6 N at 2.25 Å, where Hf had 6 N at 2.24 Å.", "N₂ is taken as no richer than at 1000 K and 1 bar, and all else is at 0 K. When neutral it costs about nothing, so it mixes freely with the host.", "The remaining notes are on the crystal's structure and ground state.", "At its size, the gap in r²SCAN is typically 20 to 40% too narrow, by our tests, and can be under half the real one."]}, "run_times": {"this_property": ["Our DFT code, r²SCAN single point (12 atoms, 64 k-points): 11 s on 4 vCPUs (AMD EPYC).", "Our DFT code, HSE06 single point with band energies (12 atoms, 96 k-points, bands at 2 k-points): 52 min on 16 vCPUs (AMD EPYC).", "Our DFT code, r²SCAN single point with band energies (12 atoms, 135 k-points, bands at 4 k-points): 20 s on 4 vCPUs (Intel Xeon).", "Our DFT code, r²SCAN DFPT Γ-point phonons, permittivity and Born charges with their ground state (12 atoms, 160 k-points, further k-points of its own for the field's response): 89 s on 16 vCPUs (AMD EPYC).", "pydefect, finite-size charge corrections, 16 runs: 2 to 3 s each on 4 vCPUs, summing to 37 s.", "Our DFT code, r²SCAN single point, 2 runs (72 atoms, 1 k-point): 21 to 78 s each on 4 vCPUs (Intel Xeon).", "Its runs, timed or not, include those on the perfect crystal, and any on an element, but not those behind its hull of competing phases."]}}